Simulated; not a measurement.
{"formula": "CuCr2O7·2H2O", "space_group": "P2_1/c", "property": "magnetic ground state among collinear orders", "method": {"name": "r²SCAN+U+rVV10 (U = 3 eV on Cu and 1 eV on Cr)", "program": "dft", "known_error": "It can choose the wrong order, or give one to a crystal that really has none, and on three antiferromagnets of divalent Cu in our tests, r²SCAN with a U made the strongest coupling 1.3 to 1.9 times the measured one. Its competing phases and elements may have used any of our builds. Put on one zero, their energies agreed within 0.13 meV per atom in nine of ten, but about one magnetic run in fifty ended in another state."}, "notes": ["The moments are spins alone, and a site's is that within a sphere whose radius is about 0.4 of its atom's shortest bond.", "A label such as O1 counts that element's sites, in the structure's order.", "In our tests on ten oxides and oxychlorides of divalent Cu, the gap in r²SCAN with a U missed measured ones by 0.4 eV on average, and was from 1.0 too narrow to 0.4 too wide."], "caution": "Some of these results are doubtful; see the notes after them.", "structure": {"cell": {"a": 7.239, "b": 7.487, "c": 13.075, "beta": 106.37}, "sites": [["Cu", "4e", 0.1746, 0.1345, 0.3811], ["Cr", "4e", 0.2931, 0.5134, 0.2816], ["Cr", "4e", 0.3212, 0.7467, 0.4874], ["O", "4e", 0.1516, 0.1226, 0.8248], ["O", "4e", 0.1492, 0.6077, 0.9311], ["O", "4e", 0.1614, 0.6316, 0.1868], ["O", "4e", 0.1756, 0.2215, 0.5216], ["O", "4e", 0.1942, 0.0456, 0.2438], ["O", "4e", 0.2287, 0.591, 0.5396], ["O", "4e", 0.4102, 0.6514, 0.389], ["O", "4e", 0.4529, 0.0916, 0.7445], ["O", "4e", 0.4989, 0.6614, 0.0716], ["H", "4e", 0.0642, 0.1812, 0.5444], ["H", "4e", 0.0937, 0.5423, 0.7128], ["H", "4e", 0.1864, 0.1491, 0.0315], ["H", "4e", 0.3187, -0.0102, 0.2476]], "relaxed_in": "r²SCAN+U+rVV10 (U = 3 eV on Cu and 1 eV on Cr)", "starting_structure": "a measured one from the Crystallography Open Database"}, "values": {"magnetic_order": "ferromagnetic", "kind_of_order_is_decided_in_this_method": false, "net_moment_μB_per_formula_unit": 1.0, "magnetisation_T": 0.069, "site_moments_μB": {"Cu": 0.75, "O1": 0.04, "O2": 0.05}, "list_of_orders": [{"order": "spins opposed in all of the Cu–Cu pairs at 4.95 Å and none at 5.22 Å", "energy_meV_per_magnetic_atom": -0.1}, {"order": "spins opposed in all of the Cu–Cu pairs at 4.95 Å and half at 5.22 Å", "energy_meV_per_magnetic_atom": 0.0}, {"order": "parallel spins", "energy_meV_per_magnetic_atom": 0}, {"order": "spins opposed in all of the Cu–Cu pairs at 4.95 Å and all at 5.22 Å", "energy_meV_per_magnetic_atom": 0.0}]}, "ground_state": {"method": "r²SCAN+U+rVV10", "program": "dft", "energy_above_hull_meV_per_atom": 12}, "notes_on_the_results": {"notes": ["By their coarse meshes of k-points, the list's energies can be several meV off.", "The lowest orders that were compared lie within 1 meV per magnetic atom of each other, so in this method the crystal would order only below about 10 K, if at all, unless other pairs of spins couple more strongly.", "Its volume ends 6% smaller than in the measured structure from which it began. The calculation leaves out thermal and zero-point expansion.", "The magnetic order is undecided, since the lowest states are too close to rank with confidence. One of them has opposed spins and no net moment, and the values are for another.", "No state is clearly lower than this one, of those found from 14 collinear starts. The list's distances and energies, per Cu, are from rougher runs with fewer k-points, on the structure relaxed from parallel spins. With the full k-points, and relaxed only where that promised a gain, the best other state lies 0.1 meV per Cu lower. That is so slight that parallel spins are shown by convention. In the rougher runs, an opposed order at +0.2 meV per Cu has a gap in r²SCAN+U+rVV10 that is 0.06 eV wider than parallel spins'. The list leaves out further states, from +0.1 up.", "The electrons with a U may settle in several states, and this is the lowest that a search found in this cell."]}}